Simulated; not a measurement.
{"formula": "Mo2P4O15", "space_group": "P2_1", "property": "altermagnetism and spin splitting", "method": {"name": "r²SCAN+U (U = 2.7 eV on Mo)", "program": "dft", "known_error": "Its classing of a given order agreed with a second analysis for all 137 antiferromagnets in our tests, and r²SCAN overstated the largest splitting by 40% in the one metal that we set against photoemission (Yang et al., arXiv:2405.12575)."}, "notes": ["These values belong to the calculated collinear order, which may well not be the real one, and another order would have others.", "The remaining notes are on the crystal's structure and ground state.", "The gap in r²SCAN+U may be too narrow, but a U on Mo or W can also open a gap in a crystal that is really a metal.", "r²SCAN+U can choose the wrong magnetic order, or give one to a crystal that really has none.", "A U can give moments to a compound with one d electron that really has none, as it does the metal SrVO₃, and VO₂, whose ions really pair."], "caution": "Some of these results are doubtful; see the notes after them.", "structure": {"cell": {"a": 8.351, "b": 6.64, "c": 10.843, "beta": 105.84}, "sites": [["Mo", "2a", 0.1912, 0, 0.4075], ["Mo", "2a", 0.2109, 0.9945, 0.9042], ["P", "2a", 0.1742, 0.3087, 0.142], ["P", "2a", 0.1898, 0.6976, 0.6574], ["P", "2a", 0.4152, 0.3752, 0.6109], ["P", "2a", 0.4178, 0.6298, 0.1442], ["O", "2a", 0.016, 0.4222, 0.0753], ["O", "2a", 0.0371, 0.5816, 0.5834], ["O", "2a", 0.1541, 0.7851, 0.3274], ["O", "2a", 0.1608, 0.1625, 0.7872], ["O", "2a", 0.1612, 0.1867, 0.2555], ["O", "2a", 0.1897, 0.748, 0.793], ["O", "2a", 0.2272, 0.8785, 0.5854], ["O", "2a", 0.2445, 0.1915, 0.0496], ["O", "2a", 0.2801, 0.2749, 0.5118], ["O", "2a", 0.3085, 0.7811, 0.0612], ["O", "2a", 0.3125, 0.4746, 0.2003], ["O", "2a", 0.3446, 0.5486, 0.6797], ["O", "2a", 0.4454, 0.9632, 0.4337], ["O", "2a", 0.4632, 0.0181, 0.9126], ["O", "2a", 0.4805, 0.2234, 0.7242]], "relaxed_in": "r²SCAN+U (U = 2.7 eV on Mo)", "starting_structure": "a calculated one from the Materials Project"}, "values": {"is_altermagnet": true, "largest_spin_moment_within_a_sphere_μB": 0.43, "wave_type": "d", "mean_splitting_in_the_top_1_eV_of_filled_states_eV": 0.002, "mean_splitting_in_the_bottom_1_eV_of_empty_states_eV": 0.004, "largest_splitting_in_those_filled_states_eV": 0.008, "is_clearly_below_other_sorts_of_order": false, "best_other_order_less_best_altermagnet_meV_per_magnetic_atom": -0.1}, "ground_state": {"method": "r²SCAN+U", "program": "dft", "energy_above_hull_meV_per_atom": 0, "magnetic_order": "antiferromagnetic"}, "notes_on_the_results": {"notes": ["In the calculated order, spins are opposed in all of the Mo1–Mo2 pairs at 5.22 Å and in all at 5.27 Å. An element's sites are numbered as they come in the structure. The real crystal's pattern can be another.", "It is an altermagnet, of d-wave type. No translation or inversion takes one spin's atoms to the other's, but a twofold screw rotation does. So the two spins' bands are split, with a sign that changes across two surfaces through Γ. Of the orders that were searched, the best that isn't an altermagnet lies within 0.5 meV per Mo of it, which is too close to rank. That compares the best order of each sort on the structure and k-points of the search's rougher runs, and so leaves out what each gains by relaxing. An order that alternates from cell to cell is no altermagnet. For each of the 7 distinct ways to double the cell, the one that is most like this order was also run, with no atom moved from this order's own relaxed structure. The lowest of those, which alternates across the (100) planes, lies within 0.5 meV per Mo of it, which is too close to rank. The energy that is given for the best other order counts the lowest of the doubled cells too.", "The splittings leave out spin–orbit coupling, and are between each band and the same band of the other spin at its k-point. A mean splitting is over a mesh of 251 k-points that is skewed to keep off the planes where symmetry allows no splitting. The largest splitting found in the top 1 eV of the filled states is 0.008 eV, between −0.01 and −0.01 eV from the valence top, at a point near k = (0.3, 0.2, −0.3). Bands are paired in order of energy, which understates a splitting where they cross. Here k is in the reciprocal axes of the conventional cell.", "Its class and wave type belong to the distorted crystal, and can be others in space group Pc, with which the relaxation began.", "The remaining notes are on the crystal's structure and ground state.", "The crystal's relaxation began in space group Pc with 42 atoms in the primitive cell, and didn't keep that symmetry.", "The pattern of the opposed spins is in doubt, since the order that was lowest in rougher runs seems to lack a change of structure by which the ground state gained."]}, "run_times": {"this_property": ["r²SCAN+U single point with band energies (42 atoms, 72 k-points, bands at 125 k-points, spin-polarised): 3.5 min on 16 vCPUs (AMD EPYC).", "r²SCAN+U single point, 8 runs (spin-polarised): from 83 s (42 atoms, 64 k-points) to 3.4 min (84 atoms, 32 k-points) on 16 vCPUs (AMD EPYC), summing to 21 min.", "Together these used 6.6 vCPU-hours."]}}